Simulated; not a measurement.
{"formula": "C16H16N4O6S2", "space_group": "P-1", "property": "effective masses", "method": {"name": "r²SCAN+rVV10 without spin–orbit coupling or phonons, as the bare bands' conductivity masses, averaged over each edge's carriers at 300 K", "program": "The DFT code and BoltzTraP2 26.3.1", "known_error": "We have no test on crystals of molecules or on bands as narrow as its electrons', whose masses depend strongly on the functional, and whose real carriers often hop as small polarons."}, "notes": ["A carrier's mass is the harmonic mean over directions.", "The distance to the next band is the least at one k-point, among the states within 0.1 eV of the edge.", "Values are capped at 50 mₑ. A heavier mass is only rough, and the interpolation's noise can make it far too light.", "Coordinates of k are in the reciprocal axes of the conventional cell.", "The remaining notes are on the crystal's structure and ground state.", "In a crystal of molecules, the gap in r²SCAN+rVV10 was typically 35 to 45% narrower than by G₀W₀ in our tests."], "structure": {"cell": {"a": 6.59, "b": 6.541, "c": 10.116, "alpha": 96.3, "beta": 102.64, "gamma": 95.17}, "sites": [["C", "2i", 0.0224, 0.2998, 0.1198], ["C", "2i", 0.0529, 0.5344, 0.9501], ["C", "2i", 0.1895, 0.2063, 0.0916], ["C", "2i", 0.2258, 0.4355, 0.9251], ["C", "2i", 0.2916, 0.2752, 0.9936], ["C", "2i", 0.3964, 0.6976, 0.3109], ["C", "2i", 0.4008, 0.2191, 0.6382], ["C", "2i", 0.4567, 0.7344, 0.5361], ["H", "2i", 0.1647, 0.5959, 0.4159], ["H", "2i", 0.2432, 0.0801, 0.1456], ["H", "2i", 0.2293, 0.1375, 0.428], ["H", "2i", 0.3077, 0.4897, 0.8517], ["H", "2i", 0.3063, 0.6566, 0.2074], ["H", "2i", 0.2792, 0.1713, 0.6881], ["H", "2i", 0.4238, 0.2003, 0.9741], ["H", "2i", 0.4346, 0.7344, 0.6388], ["O", "2i", 0.0208, 0.0484, 0.3022], ["O", "2i", 0.0611, 0.601, 0.6436], ["O", "2i", 0.3142, 0.8485, 0.8093], ["N", "2i", 0.3114, 0.6703, 0.4215], ["N", "2i", 0.3682, 0.1974, 0.4985], ["S", "2i", 0.0935, 0.7822, 0.7489]], "relaxed_in": "r²SCAN+rVV10", "starting_structure": "a measured one from the Crystallography Open Database"}, "values": {"electron_mass_mₑ": 5.3, "electron_masses_by_direction_mₑ": {"at 2° from b": 2.1, "at 4° from a": 12, "normal to the ab plane": "over 50"}, "electron_density_of_states_mass_mₑ": 6.5, "effective_density_of_conduction_states_at_300_K_per_cm3": 4.1e+20, "conduction_bottom_at": "zone-boundary point k = (0.5, −0.5, 0)", "distance_to_the_next_conduction_band_eV": 0.99, "hole_mass_mₑ": 2.8, "hole_masses_by_direction_mₑ": {"at 6° from a": 1.2, "at 10° from the normal to the ac plane": 3.9, "normal to the ab plane": "over 50"}, "hole_density_of_states_mass_mₑ": 3.9, "effective_density_of_valence_states_at_300_K_per_cm3": 1.9e+20, "valence_top_at": "Γ", "distance_to_the_next_valence_band_eV": 0.7}, "ground_state": {"method": "r²SCAN+rVV10", "program": "dft", "energy_above_hull_meV_per_atom": 206, "magnetic_order": "none"}, "notes_on_the_results": {"notes": ["Electrons, whose edge lies at the zone-boundary point k = (0.5, −0.5, 0): 2.10 mₑ at 2° from b, 11.5 at 4° from a and 470 normal to the ab plane, with a harmonic mean of 5.30. Their density-of-states mass, with all bands and valleys, is 6.47 mₑ. At the edge's own wavevector, the next band lies 1.09 eV higher. Among the states within 0.1 eV of the edge, that vertical distance falls to about 0.99 eV.", "Holes, whose edge lies at Γ: 1.24 mₑ at 6° from a, 3.85 at 10° from the normal to the ac plane and 390 normal to the ab plane, with a harmonic mean of 2.81. Their density-of-states mass, with all bands and valleys, is 3.89 mₑ. At the edge's own wavevector, the next band lies 0.89 eV lower. Among the states within 0.1 eV of the edge, that vertical distance falls to about 0.70 eV.", "The remaining notes are on the crystal's structure and ground state.", "Its volume ends 6% smaller than in the measured structure from which it began. The calculation leaves out thermal and zero-point expansion."]}, "run_times": {"this_property": ["r²SCAN+rVV10 single point with band energies, 5 runs (44 atoms, 24 k-points): from 16 s (bands at 153 k-points) to 31 s (bands at 320 k-points) on 16 vCPUs (AMD EPYC), summing to 1.9 min.", "BoltzTraP2, band interpolation and Boltzmann transport (44 atoms, 2 bands, 488 irreducible k-points): 6 s on 4 vCPUs (AMD EPYC).", "Together these used 31 vCPU-minutes."]}}